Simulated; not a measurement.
{"formula": "Ag6Ga2Sn", "space_group": "C2/c", "property": "plasma frequency and Fermi velocity", "method": {"name": "r²SCAN", "program": "The DFT code and BoltzTraP2 26.3.1", "known_error": "In our tests on 28 metals, its plasma frequencies missed the measured ones by 13% in the median and were mostly too high, most of all in the magnets Fe and FeSn, at 1.7 and 2.6 times the measured."}, "notes": ["BoltzTraP2 interpolated the bands from 3944 irreducible k-points. The sums over the Fermi surface are at 300 K, without spin–orbit coupling. The plasma frequency is Drude's, unscreened. All electrons are taken to have one mean free path λ, which isn't calculated. Correlations that make electrons heavier are left out.", "The remaining notes are on the crystal's structure and ground state.", "r²SCAN puts grey tin, the reference for Sn, about 0.1 eV per atom too far below white tin, the metal (against the real difference in Mehl et al., arXiv:2010.07168). So a metal's formation energy can be about 0.1 eV too high for each Sn atom, as our fit to measured intermetallics also finds, with a wide scatter. That changes its energy above the hull only where elemental Sn is a competing phase."], "values": {"plasma_frequency_eV": 5.07, "rms_fermi_velocity_1e5_m_per_s": 8.17, "resistivity_times_mean_free_path_1e-16_ohm_m2": 16.7, "lowest_plasma_frequency_eV": 4.36, "highest_plasma_frequency_eV": 5.76, "resistivity_times_mean_free_path_along_best_axis_1e-16_ohm_m2": 13.9, "resistivity_times_mean_free_path_along_worst_axis_1e-16_ohm_m2": 21.6}, "structure": {"cell": {"a": 17.387, "b": 8.771, "c": 4.45, "beta": 103.22}, "sites": [["Ag", "8f", 0.0612, 0.1064, 0.0707], ["Ag", "8f", 0.1482, 0.3922, 0.1956], ["Ag", "8f", 0.2331, 0.1127, 0.208], ["Ga", "8f", 0.1421, 0.1862, 0.6431], ["Sn", "4e", 0, 0.6103, 0.25]], "relaxed_in": "r²SCAN", "starting_structure": "a calculated one from the Alexandria database"}, "ground_state": {"method": "r²SCAN", "program": "dft", "energy_above_hull_meV_per_atom": 64, "magnetic_order": "none"}, "notes_on_the_results": {"notes": ["The plasma frequency is 5.76 eV at 3° from c, 5.00 along b and 4.36 at 3° from the normal to the bc plane, with a root mean square of 5.07. On their own k-mesh, these sums have 0.27 states per eV and atom at the Fermi level.", "The resistivity times λ is 13.9 × 10⁻¹⁶ Ω m² at 7° from c, 16.3 along b and 21.6 at 7° from the normal to the bc plane, with a harmonic mean of 16.7."]}, "run_times": {"this_property": ["r²SCAN single point with band energies, 17 runs (18 atoms, 135 k-points): from 35 s (bands at 77 k-points) to 1.8 min (bands at 439 k-points) on 16 vCPUs (Intel Xeon), summing to 23 min.", "BoltzTraP2, band interpolation and Boltzmann transport, 4 runs (18 atoms, 8 bands): from 7 s (186 irreducible k-points) to 13 s (1,316 irreducible k-points) on 4 vCPUs (AMD EPYC), summing to 40 s.", "BoltzTraP2, band interpolation and Boltzmann transport (18 atoms, 8 bands, 3,944 irreducible k-points): 36 s on 32 vCPUs (AMD EPYC).", "Together these used 6.5 vCPU-hours."]}}